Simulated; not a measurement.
{"formula": "Sr3Ti2O7", "space_group": "I4/mmm", "property": "the band gap in LAK, TASK, mTASK or HLE17, semilocal stand-ins for a hybrid", "method": {"name": "a meta-GGA made for gaps, starting from the crystal as relaxed in r²SCAN", "program": "VASP 6.6.1", "settings": {"functional": "HLE17"}, "run_in": "HLE17", "in_general": "Each meta-GGA is self-consistent on the ground state's structure and magnetic order, without spin–orbit coupling. In our tests against measured gaps, mean errors for s–p semiconductors and wide-gap insulators were: TASK +0.1 and −0.5 eV, mTASK +0.4 and +0.5, LAK −0.2 and −2.4, HLE17 −0.3 and −1.7, and r²SCAN −0.6 and −2.5. All were low for oxides with empty d shells, and TASK averaged −0.7 in oxides and fluorides. VASP gives the levels, and our own scripts find the band edges. Any check in GPAW calls Libxc through a wrapper of our own for LAK and HLE17, and makes some of its PAW files afresh.", "caveats": ["HLE17's authors scaled its exchange and correlation empirically, partly to match semiconductors' measured band gaps, and this crystal may have been among those used."]}, "structure": {"cell": {"a": 3.902, "c": 20.343}, "sites": [["Sr", "2a", 0, 0, 0], ["Sr", "4e", 0, 0, 0.1843], ["Ti", "4e", 0, 0, 0.4024], ["O", "2b", 0, 0, 0.5], ["O", "4e", 0, 0, 0.3064], ["O", "8g", 0, 0.5, 0.0961]], "relaxed_in": "r²SCAN", "starting_structure": "a measured one from the Crystallography Open Database"}, "values": {"band_gap_in_HLE17_in_eV": 2.08, "excess_of_the_least_direct_gap_over_the_band_gap_in_HLE17_in_eV": 0.34}, "notes_on_the_results": {"notes": ["Band gap in HLE17, by VASP, on the structure that r²SCAN gave: 2.08 eV, indirect, from the zone-boundary point k = (0.5, 0.5, 0) to Γ. The least direct gap is 2.42 eV, at Γ. Here k is in the reciprocal axes of the conventional cell.", "Band gap in r²SCAN itself, by our DFT code in the ground state: 2.35 eV, indirect, from the zone-boundary point k = (0.5, 0.5, 0) to Γ."]}, "run_times": {"this_calculation": ["VASP, HLE17 ground state and band-edge search (12 atoms, 64 k-points): 3.2 min on 16 vCPUs (AMD EPYC)."]}}